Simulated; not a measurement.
{"formula": "Sr2CoMoO6", "space_group": "C2/m", "property": "electric field gradients and quadrupole couplings", "method": {"name": "r²SCAN+U (U = 2.3 eV on Co and 2.7 eV on Mo)", "program": "dft", "known_error": "In our tests on 74 crystals, none a known magnet or with a U, 83 quadrupole couplings lay typically 10% from the measured ones, but small ones can be far off, and in four salts with nearly degenerate d orbitals Fe's Mössbauer splittings were mostly 1.6 to 3 times too large."}, "notes": ["The gradients are for atoms at rest. Vzz is the tensor's principal value of largest size. A coupling is the size of eQVzz/h, for the isotope's tabulated quadrupole moment Q (Stone, IAEA, INDC(NDS)-0833, 2021). A site's number counts its element's sites in the structure's order.", "The gradients are those of the magnetic state, whose order, uneven filling of the orbitals or slight distortion can give a site a gradient or an asymmetry that the structure's symmetry forbids. Where it makes a site's atoms differ, the largest is given. An NQR line leaves out the hyperfine field of that order, which would split it.", "The remaining notes are on the crystal's structure and ground state.", "In our tests on oxides, the gap in r²SCAN with a U missed measured ones by 0.5 eV on average, and was about as often too wide as too narrow.", "r²SCAN+U can choose the wrong magnetic order, or give one to a crystal that really has none.", "With a U, an order of the d orbitals can distort a crystal far more than it really does."], "caution": "The crystal's structure or ground state is in some doubt; see the notes after the results.", "values": {"sites": {"Sr": {"Vzz_1e21_V_per_m2": -2.49, "asymmetry": 0.61, "isotope": "87Sr", "quadrupole_coupling_size_MHz": 18.4, "highest_NQR_line_MHz": 2.97}, "Co": {"Vzz_1e21_V_per_m2": 10.4, "asymmetry": 0.09, "Vzz_axis": "at 53° to its shortest bond (to O)", "isotope": "59Co", "quadrupole_coupling_size_MHz": 106, "highest_NQR_line_MHz": 22.6}, "Mo": {"Vzz_1e21_V_per_m2": 0.94, "asymmetry": 0.32, "isotope": "95Mo", "quadrupole_coupling_size_MHz": 0.501, "highest_NQR_line_MHz": 0.148}, "O1": {"Vzz_1e21_V_per_m2": 2.48, "asymmetry": 0.3, "isotope": "17O", "quadrupole_coupling_size_MHz": 1.54, "highest_NQR_line_MHz": 0.453}, "O2": {"Vzz_1e21_V_per_m2": 2.39, "asymmetry": 0.16, "isotope": "17O", "quadrupole_coupling_size_MHz": 1.48, "highest_NQR_line_MHz": 0.441}}}, "structure": {"cell": {"a": 9.689, "b": 5.58, "c": 5.632, "beta": 125.52}, "sites": [["Sr", "4i", 0.2512, 0, 0.7553], ["Co", "2a", 0, 0, 0], ["Mo", "2d", 0, 0.5, 0.5], ["O", "4i", 0.2603, 0, 0.3149], ["O", "8j", 0.0289, 0.2593, 0.7677]], "relaxed_in": "r²SCAN+U (U = 2.3 eV on Co and 2.7 eV on Mo)", "starting_structure": "a calculated one from the Materials Project"}, "ground_state": {"method": "r²SCAN+U", "program": "dft", "energy_above_hull_meV_per_atom": 0, "magnetic_order": "antiferromagnetic"}, "notes_on_the_results": {"notes": ["By Löwdin's projections, Co's d orbitals hold 7.20 electrons, and dxy + dx²−y² − (dxz + dyz)/2 − dz² is +0.40, with z along the axis of Vzz. These counts move charge from anions to cations, so they compare only between sites with like neighbours, and to about 0.03 electron. A positive imbalance makes Vzz more positive, but uneven p orbitals, which aren't counted, often outweigh it.", "The remaining notes are on the crystal's structure and ground state.", "The crystal's relaxation began in space group I4/mmm with 10 atoms in the primitive cell, and didn't keep that symmetry.", "The electrons with a U may settle in several states, and this is the lowest that a search found in this cell."]}, "run_times": {"this_property": ["r²SCAN+U single point with electric field gradients (20 atoms, 192 k-points, spin-polarised): 61 s on 16 vCPUs (AMD EPYC).", "r²SCAN+U single point (20 atoms, 192 k-points, spin-polarised): 2.0 min on 16 vCPUs (Intel Xeon).", "Together these used 49 vCPU-minutes."]}}